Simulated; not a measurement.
{"material": "PdAsSe", "space_group": "P2_13 (198)", "method": "Plane-wave PAW DFT in our DFT code, on a perfect, fully ordered crystal, which may really be disordered, or stable only at another pressure or temperature. The main method, r²SCAN, relaxed it at 0 K within its space group, and searched its primitive cell for a lower electronic or magnetic state. Its Fermi surface is in r²SCAN, PBEsol, LAK (the meta-GGA of Lebeda, Aschebrock and Kümmel), HSE06 and r²SCAN with spin–orbit coupling, all from that structure and any moments, with no further search. Spin–orbit coupling is left out unless it's named. The interpolated bands were cut into sheets at a row of energies, for a thermal mean at 295 K, and Chambers's formula was summed over the electrons' semiclassical orbits on them, without magnetic breakdown. Except in any section on phonons, the scattering isn't calculated. Every state is assumed to have either the same mean free path λ or the same relaxation time, whose size then cancels from the weak-field Hall coefficient. In r²SCAN with spin–orbit coupling the sheets are the program's coarser ones, since the run with the usual ones failed. The Hall tensors for assumed scattering in r²SCAN with spin–orbit coupling, at 295 K, and any bands' parts of them, come instead from further runs, in which our own code summed the weak-field limit of Chambers's formula over the sheets' triangles, with no orbits. Those sheets were cut at the usual accuracy.", "definitions": "The Hall tensor R is that of E = (R B) × J, and is negative for electrons. Its mean is a third of its trace. The Hall density is 1/|eR|, from that mean, and counts the carriers only for a single round pocket. ρλ is the resistivity times an equal path, and its mean is that of the mean conductivity. The Hall mobility is the size of the mean R over the mean resistivity, so in an anisotropic metal it mixes directions. It's left out where the anisotropy is extreme, or puts it above the mobility for every choice of axes. The ballistic conductance is per area of the named plane. x lies along a, y in the plane of a and b, and z at right angles to both.", "tests": "Our tests, as shares of a Hall tensor's largest component (or of 0.5e-10 m³/C, if that is more), for assumed scattering: in the main method, finer meshes and sheets moved about 4,000 metals' tensors at 0 K by a median 0.3%, about one in 100 by over 10%, and the worst by 56%. Our own sum over the triangles stands in for the orbits where the usual sheets failed, where ρλ differs over tenfold between directions, or where the tensors at 0 and 295 K lie very far apart. In PBEsol, VASP with BoltzTraP2 repeated 131 cells of up to 8 atoms within a median 2.5% for equal paths and 5% for equal times, though a tenth were over about 20% off, and the worst 73%. The finer settings moved the mean transverse magnetoresistance at 100 T nm by a median 0.3% of itself and up to 20%, where it's over 0.001%. HSE06's k-mesh is twice as coarse as the others', and neither it nor the phonons' meshes were tested.", "lab_check": "Our Hall coefficients missed their lab check, which was fixed beforehand for equal paths. In 15 nonmagnetic compounds at room temperature, two of them silicides and none an aluminide, the main method's differed from the measured ones by a median 59%, with one sign wrong, and 5 of 14 elements' signs were wrong too. For equal times the compounds' differed by 57%, with no sign wrong. With the phonons' own scattering they differed by 39%, with no sign wrong, in the 14 that gave a value. Most of the measurements are of films or were read off figures, and three doubtful ones were left out. Other studies of three of our worst misses, which we looked for only afterwards, differ from those used by up to tenfold and lie nearer to ours, so these figures may overstate our errors up to twofold.", "series": ["Crystals in P2_13 with 4 Pd, 4 Se and 4 X in the primitive cell: Hall coefficients"], "doubts": ["Some of these results are doubtful; see the notes after them."], "with_the_phonons'_scattering": "Its phonons weren't calculated, so its stability is unchecked too.", "Hall_coefficient_at_295_K_for_assumed_scattering_1e-10_m3_C": {"r²SCAN": {"equal_mean_free_paths": 2.43, "equal_relaxation_times": -2.71}, "PBEsol": {"equal_mean_free_paths": 2.15, "equal_relaxation_times": -1.75}, "LAK": {"equal_mean_free_paths": 2.91, "equal_relaxation_times": -3.77}, "HSE06": {"equal_mean_free_paths": 3.58, "equal_relaxation_times": -2.98}, "r²SCAN with spin–orbit coupling": {"equal_mean_free_paths": 2.02, "equal_relaxation_times": -3.02}}, "its_mean_for_equal_paths": {"sign": "All 5 methods with a value have it positive, though they share that assumption.", "range_across_methods_1e-10_m3_C": 1.56, "as_percent_of_their_mean_size": 60.0, "equal_times_give_the_opposite_sign_in": ["r²SCAN", "PBEsol", "LAK", "HSE06", "r²SCAN with spin–orbit coupling"]}, "by_band_in_r²SCAN_for_equal_paths": {"about": "The bands near the Fermi level, upwards in energy, but for those with next to no part. Two that a screw axis sticks together on a face of the zone count as one.", "bands": [{"percent_of_the_conductivity": 68.2, "part_of_the_mean_Hall_coefficient_1e-10_m3_C": 5.7}, {"percent_of_the_conductivity": 31.8, "part_of_the_mean_Hall_coefficient_1e-10_m3_C": -3.27}]}, "magnetoresistance": {"about": "The rise of the resistivity in a field, in % and to no finer than 0.001, for equal paths. It depends only on the field times the path. A mean is over fields and currents along x, y and z. These values have no lab check.", "transverse_mean": {"r²SCAN": {"100 T nm": 1.6, "1000 T nm": 44.0}, "PBEsol": {"100 T nm": 1.5, "1000 T nm": 43.0}, "LAK": {"100 T nm": 1.7, "1000 T nm": 47.0}, "HSE06": {"100 T nm": 1.8, "1000 T nm": 53.0}, "r²SCAN with spin–orbit coupling": {"100 T nm": 1.7, "1000 T nm": 45.0}}, "longitudinal_mean": {"r²SCAN": {"100 T nm": 0.55, "1000 T nm": 13.0}, "PBEsol": {"100 T nm": 0.58, "1000 T nm": 13.0}, "LAK": {"100 T nm": 0.62, "1000 T nm": 15.0}, "HSE06": {"100 T nm": 0.62, "1000 T nm": 15.0}, "r²SCAN with spin–orbit coupling": {"100 T nm": 0.57, "1000 T nm": 13.0}}}, "Fermi_surface": {"r²SCAN": {"rho_lambda_1e-16_ohm_m2": 17.5, "mean_speed_1e5_m_s": 4.46, "ballistic_conductance_1e15_S_m2": {"(001)": 0.422, "(110)": 0.422, "(111)": 0.436}}, "PBEsol": {"rho_lambda_1e-16_ohm_m2": 16.8, "mean_speed_1e5_m_s": 4.63, "ballistic_conductance_1e15_S_m2": {"(001)": 0.438, "(110)": 0.439, "(111)": 0.452}}, "LAK": {"rho_lambda_1e-16_ohm_m2": 18.7, "mean_speed_1e5_m_s": 4.19, "ballistic_conductance_1e15_S_m2": {"(001)": 0.397, "(110)": 0.394, "(111)": 0.407}}, "HSE06": {"rho_lambda_1e-16_ohm_m2": 18.5, "mean_speed_1e5_m_s": 5.05, "ballistic_conductance_1e15_S_m2": {"(001)": 0.408, "(110)": 0.399, "(111)": 0.409}}, "r²SCAN with spin–orbit coupling": {"rho_lambda_1e-16_ohm_m2": 17.7, "mean_speed_1e5_m_s": 4.41, "ballistic_conductance_1e15_S_m2": {"(001)": 0.418, "(110)": 0.418, "(111)": 0.432}}}, "at_0_K": {"Hall_coefficient_1e-10_m3_C": {"r²SCAN": {"equal_mean_free_paths": 4.65, "equal_relaxation_times": -2.1}}, "largest_change_of_a_component_with_finer_meshes_and_sheets_in_r²SCAN": {"equal_mean_free_paths": {"1e-10_m3_C": 0.009, "percent_of_the_largest_component": 0.2}, "equal_relaxation_times": {"1e-10_m3_C": 0.012, "percent_of_the_largest_component": 0.6}}}, "copper_calculated_likewise": {"Hall_coefficient_at_295_K_1e-10_m3_C": {"with_the_phonons'_scattering": {"r²SCAN": -0.399, "PBEsol": -0.389, "RPBE": -0.477}, "equal_mean_free_paths": {"r²SCAN": -0.357, "PBEsol": -0.358, "LAK": -0.35, "HSE06": -0.375}, "equal_relaxation_times": {"r²SCAN": -0.452, "PBEsol": -0.453, "LAK": -0.444, "HSE06": -0.472}}, "transverse_magnetoresistance_at_100_T_nm_percent": {"r²SCAN": 0.027, "PBEsol": 0.027, "LAK": 0.027, "HSE06": 0.028}}, "structure_in_r²SCAN": {"conventional_cell": {"lengths_A": [6.143, 6.143, 6.143], "angles_deg": [90.0, 90.0, 90.0]}, "primitive_vectors_A": [[6.143, 0.0, 0.0], [0.0, 6.143, 0.0], [0.0, 0.0, 6.143]], "fractional_sites": [["Pd", 0.242, 0.242, 0.242], ["Pd", 0.258, 0.758, 0.742], ["Pd", 0.758, 0.742, 0.258], ["Pd", 0.742, 0.258, 0.758], ["As", 0.6349, 0.6349, 0.6349], ["As", 0.8651, 0.3651, 0.1349], ["As", 0.3651, 0.1349, 0.8651], ["As", 0.1349, 0.8651, 0.3651], ["Se", 0.863, 0.863, 0.863], ["Se", 0.637, 0.137, 0.363], ["Se", 0.137, 0.363, 0.637], ["Se", 0.363, 0.637, 0.137]]}, "notes_on_the_results": {"doubts": ["In HSE06 the program warned of a possible lower state, with a gap or unpaired spins, though true metals can get that warning too. None was searched for.", "The mean Hall coefficient's sign depends on the scattering: r²SCAN's for equal paths is the opposite of that for equal times, and so may be wrong."]}, "run_times": ["r²SCAN relaxation of the crystal, with a search for lower electronic states, in our DFT code (12 atoms): 81 s on 32 vCPUs (AMD EPYC).", "r²SCAN Fermi sheets at 295 K, with their orbits in a magnetic field, in our DFT code (12 atoms): 96 s on 16 vCPUs (AMD EPYC).", "r²SCAN Fermi sheets at 0 K, with their orbits in a magnetic field, in our DFT code, 2 runs (12 atoms): 21 to 58 s each on 16 vCPUs (AMD EPYC, Intel Xeon).", "PBEsol Fermi sheets at 295 K, with their orbits in a magnetic field, in our DFT code (12 atoms): 98 s on 16 vCPUs (Intel Xeon).", "LAK Fermi sheets at 295 K, with their orbits in a magnetic field, in our DFT code (12 atoms): 69 s on 16 vCPUs (AMD EPYC).", "HSE06 Fermi sheets at 295 K, with their orbits in a magnetic field, in our DFT code (12 atoms): 134 s on 16 vCPUs (AMD EPYC).", "r²SCAN with spin–orbit coupling Fermi sheets at 295 K, with their orbits in a magnetic field, in our DFT code, in which at least one calculation stopped for want of memory: 130 s on 16 vCPUs (AMD EPYC).", "r²SCAN with spin–orbit coupling Fermi sheets at 295 K, with their orbits in a magnetic field, in our DFT code (12 atoms): 53 s on 16 vCPUs (AMD EPYC).", "r²SCAN with spin–orbit coupling Fermi sheets at 295 K, for the sum over their triangles, in our DFT code, in which at least one calculation stopped for want of memory (12 atoms): 461 s on 16 vCPUs (AMD EPYC).", "r²SCAN with spin–orbit coupling Fermi sheets at 295 K, for the sum over their triangles, in our DFT code (12 atoms): 398 s on 32 vCPUs (AMD EPYC)."]}